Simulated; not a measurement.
{"formula": "Fe3O4", "space_group": "Fd-3m", "property": "formation and cohesive energy", "units": {"formation energy": "eV per atom", "cohesive energy": "eV per atom"}, "notes": ["The measured volume is a single paper's, mostly at room temperature, and other papers' can differ from it by 1 or 2%.", "These energies are for 0 K, without zero-point motion, and without spin–orbit coupling unless their method names it.", "The starting structure is a measured one from the Crystallography Open Database, with 14 atoms in the primitive cell.", "The ground states with a U are in r²SCAN+U (U = 2.5 eV on Fe) and PBE+U (U = 3.5 eV on Fe).", "Each ground state has the lowest of a few collinear magnetic orders, which needn't be the real crystal's.", "A method without structure_from relaxed the crystal itself. Its time sums all of its runs on this crystal, with any search of magnetic orders. A method with structure_from starts from that ground state, whose runs its time leaves out, and so does one with relaxed_again_from, which then relaxes the crystal by its own method. Runs on elements and free atoms, which many crystals share, are mostly left out too. Machines differ, so like runs' times can differ severalfold. K-points are counted before symmetry."], "notes_on_several_methods": [{"methods": ["LDA", "BLYP", "PBE", "PBEsol", "revPBE", "RPBE", "BEEF-vdW", "optB88-vdW", "PBE+D3", "rev-vdW-DF2", "revPBE+D3", "rVV10", "vdW-DF-cx", "vdW-DF2", "vdW-DF3-opt2", "LAK", "MS2", "r²SCAN", "r²SCAN+D3", "r²SCAN+D4", "r²SCAN+rVV10"], "note": "The ground state's runs didn't search the filling of the open d or f shell, so a state of lower energy, perhaps with a gap, may have been missed."}], "caution": "Some of these results are doubtful; see the notes after them.", "calculated": {"the local density approximation": [{"method": "LDA", "program": "our DFT code", "notes": ["Its PAW files were made for PBE, and in tests two programs' LDA formation energies typically differed by 0.01 eV per atom, and by 0.02 in oxides."], "values": {"formation energy": -1.394}, "magnetic_order": "ferrimagnetic", "vCPU_hours": 4.2, "longest_run": "Our DFT code, LDA relaxation (28 atoms, 196 k-points, spin-polarised, 8 steps): 5.0 min on 16 vCPUs (AMD EPYC)"}], "GGAs": [{"method": "BLYP", "program": "our DFT code", "values": {"formation energy": -1.391}, "magnetic_order": "ferrimagnetic", "vCPU_hours": 0.84, "longest_run": "Our DFT code, BLYP single point (28 atoms, 64 k-points, spin-polarised, light settings): 43 s on 4 vCPUs (AMD EPYC)"}, {"method": "PBE", "program": "our DFT code", "values": {"formation energy": -1.258}, "magnetic_order": "ferrimagnetic", "vCPU_hours": 0.89, "longest_run": "Our DFT code, PBE single point (28 atoms, 64 k-points, spin-polarised, light settings): 1.8 min on 4 vCPUs (Intel Xeon)"}, {"method": "PBEsol", "program": "our DFT code", "values": {"formation energy": -1.272}, "magnetic_order": "ferrimagnetic", "vCPU_hours": 2.7, "longest_run": "Our DFT code, PBEsol single point (28 atoms, 108 k-points, spin-polarised, light settings): 2.1 min on 4 vCPUs (Intel Xeon)", "notes_on_the_results": {"notes": ["Its formation energy is from hcp Fe (space group P6_3/mmc, antiferromagnetic in PBEsol, unlike the real metal; PBEsol puts this form 37 meV per atom lower than bcc Fe) and O₂ molecules."]}}, {"method": "revPBE", "program": "our DFT code", "values": {"formation energy": -1.154}, "magnetic_order": "ferrimagnetic", "vCPU_hours": 0.98, "longest_run": "Our DFT code, revPBE relaxation (14 atoms, 6×6×6 k-mesh, spin-polarised, 5 steps): 1.7 min on 4 vCPUs (Intel Xeon)"}, {"method": "RPBE", "program": "our DFT code", "values": {"formation energy": -1.156}, "magnetic_order": "ferrimagnetic", "vCPU_hours": 0.74, "longest_run": "Our DFT code, RPBE relaxation (14 atoms, 6×6×6 k-mesh, spin-polarised, 5 steps): 94 s on 4 vCPUs (Intel Xeon)"}], "GGAs with dispersion forces": [{"method": "BEEF-vdW", "program": "VASP 6.6.1", "values": {"formation energy": -1.319}, "magnetic_order": "ferrimagnetic"}, {"method": "optB88-vdW", "program": "VASP 6.6.1", "values": {"formation energy": -1.489}, "magnetic_order": "ferrimagnetic"}, {"method": "PBE+D3", "program": "our DFT code", "caution": "Some of these results are doubtful; see the notes after them.", "values": {"formation energy": -1.296}, "magnetic_order": "ferrimagnetic", "vCPU_hours": 1.0, "longest_run": "Our DFT code, PBE+D3 single point (28 atoms, 64 k-points, spin-polarised, light settings): 94 s on 4 vCPUs (Intel Xeon)"}, {"method": "rev-vdW-DF2", "program": "VASP 6.6.1", "values": {"formation energy": -1.396}, "magnetic_order": "ferrimagnetic"}, {"method": "revPBE+D3", "program": "our DFT code", "caution": "Some of these results are doubtful; see the notes after them.", "values": {"formation energy": -1.232}, "magnetic_order": "ferrimagnetic", "vCPU_hours": 0.76, "longest_run": "Our DFT code, revPBE+D3 single point (28 atoms, 64 k-points, spin-polarised, light settings): 78 s on 4 vCPUs (Intel Xeon)"}, {"method": "rVV10", "program": "VASP 6.6.1", "values": {"formation energy": -1.417}, "magnetic_order": "ferrimagnetic"}, {"method": "vdW-DF-cx", "program": "VASP 6.6.1", "values": {"formation energy": -1.349}, "magnetic_order": "ferrimagnetic"}, {"method": "vdW-DF2", "program": "VASP 6.6.1", "values": {"formation energy": -1.563}, "magnetic_order": "ferrimagnetic"}, {"method": "vdW-DF3-opt2", "program": "VASP 6.6.1", "values": {"formation energy": -1.423}, "magnetic_order": "ferrimagnetic"}], "meta-GGAs": [{"method": "LAK", "program": "VASP 6.6.1", "values": {"formation energy": -1.786}, "magnetic_order": "ferrimagnetic"}, {"method": "r²SCAN", "program": "our DFT code", "values": {"formation energy": -1.639, "cohesive energy": 5.26}, "magnetic_order": "ferrimagnetic", "vCPU_hours": 1.1, "longest_run": "Our DFT code, r²SCAN single point (28 atoms, 64 k-points, spin-polarised, light settings): 58 s on 4 vCPUs (AMD EPYC)"}, {"method": "r²SCAN", "program": "VASP 6.6.1", "values": {"formation energy": -1.65, "cohesive energy": 5.25}, "magnetic_order": "ferrimagnetic"}, {"method": "r²SCAN+D3", "program": "our DFT code", "caution": "Some of these results are doubtful; see the notes after them.", "values": {"formation energy": -1.661}, "magnetic_order": "ferrimagnetic", "vCPU_hours": 1.1, "longest_run": "Our DFT code, r²SCAN+D3 single point (28 atoms, 64 k-points, spin-polarised, light settings): 93 s on 4 vCPUs (Intel Xeon)"}, {"method": "r²SCAN+D4", "program": "our DFT code", "values": {"formation energy": -1.694}, "magnetic_order": "ferrimagnetic", "vCPU_hours": 1.3, "longest_run": "Our DFT code, r²SCAN+D4 relaxation (14 atoms, 7×7×7 k-mesh, spin-polarised, 17 steps): 79 s on 16 vCPUs (AMD EPYC)"}, {"method": "r²SCAN+rVV10", "program": "our DFT code", "values": {"formation energy": -1.677, "cohesive energy": 5.42}, "magnetic_order": "ferrimagnetic", "vCPU_hours": 1.5, "longest_run": "Our DFT code, r²SCAN+rVV10 single point (28 atoms, 64 k-points, spin-polarised, light settings): 90 s on 16 vCPUs (Intel Xeon)"}], "functionals with a Hubbard U": [{"method": "PBE+U", "program": "our DFT code", "is_fitted_to_such_measurements": true, "notes": ["The reference energies of O₂, F₂, Cl₂ and each metal with a U, and most values of U, were fitted to measured formation enthalpies, which may have included this crystal's."], "values": {"formation energy": -1.645}, "magnetic_order": "ferrimagnetic", "vCPU_hours": 3.0, "longest_run": "Our DFT code, PBE+U search for the lowest filling of the orbitals (14 atoms, 16 k-points, spin-polarised, light settings): 3.6 min on 4 vCPUs (AMD EPYC)", "notes_on_the_results": {"notes": ["Its relaxed structure has space group Imma."]}}, {"method": "r²SCAN+U", "program": "our DFT code", "is_fitted_to_such_measurements": true, "notes": ["The reference energies of O₂, F₂, Cl₂ and each metal with a U, and most values of U, were fitted to measured formation enthalpies, which may have included this crystal's."], "values": {"formation energy": -1.65}, "magnetic_order": "ferrimagnetic", "vCPU_hours": 5.2, "longest_run": "Our DFT code, r²SCAN+U single point (14 atoms, 72 k-points, spin-polarised, light settings): 5.3 min on 4 vCPUs (Intel Xeon)", "notes_on_the_results": {"notes": ["Its relaxed structure has space group Imma."]}}], "hybrid functionals": [{"method": "B3LYP", "program": "our DFT code", "values": {"formation energy": -1.776}, "magnetic_order": "ferrimagnetic", "vCPU_hours": 54, "longest_run": "Our DFT code, B3LYP relaxation (14 atoms, 5×5×5 k-mesh, spin-polarised, 7 steps): 41 min on 16 vCPUs (Intel Xeon)"}, {"method": "HSE06", "program": "our DFT code", "values": {"formation energy": -1.728}, "magnetic_order": "ferrimagnetic", "vCPU_hours": 49, "longest_run": "Our DFT code, HSE06 single point with band energies (14 atoms, 5×5×5 k-mesh, bands at 8 k-points, spin-polarised): 41 min on 16 vCPUs (Intel Xeon)"}, {"method": "HSE06+D3", "program": "our DFT code", "caution": "Some of these results are doubtful; see the notes after them.", "values": {"formation energy": -1.756}, "magnetic_order": "ferrimagnetic", "vCPU_hours": 137, "longest_run": "Our DFT code, HSE06 single point with band energies (14 atoms, 5×5×5 k-mesh, bands at 10 k-points, spin-polarised): 37 min on 16 vCPUs (Intel Xeon)"}, {"method": "HSEsol", "program": "our DFT code", "values": {"formation energy": -1.753}, "magnetic_order": "ferrimagnetic", "vCPU_hours": 112, "longest_run": "Our DFT code, HSEsol single point (14 atoms, 5×5×5 k-mesh, spin-polarised): 57 min on 16 vCPUs (Intel Xeon)"}, {"method": "PBE0", "program": "our DFT code", "values": {"formation energy": -1.737}, "magnetic_order": "ferrimagnetic", "vCPU_hours": 45, "longest_run": "Our DFT code, PBE0 relaxation (14 atoms, 5×5×5 k-mesh, spin-polarised, 6 steps): 26 min on 16 vCPUs (Intel Xeon)"}, {"method": "r²SCAN0", "program": "our DFT code", "values": {"formation energy": -2.011}, "magnetic_order": "ferrimagnetic", "vCPU_hours": 39, "longest_run": "Our DFT code, r²SCAN0 relaxation (14 atoms, 5×5×5 k-mesh, spin-polarised, 6 steps): 25 min on 16 vCPUs (Intel Xeon)"}, {"method": "r²SCANh", "program": "our DFT code", "values": {"formation energy": -1.768}, "magnetic_order": "ferrimagnetic", "vCPU_hours": 51, "longest_run": "Our DFT code, r²SCANh relaxation (14 atoms, 5×5×5 k-mesh, spin-polarised, 6 steps): 23 min on 16 vCPUs (AMD EPYC)"}]}, "without_a_value": [{"methods": ["AM05 in VASP"], "why": "It ran, and gave no value of this that we count. Its report says: Elemental O couldn't be calculated in AM05, so there is no formation energy."}, {"methods": ["optB86b-vdW in VASP"], "why": "It ran, and gave no value of this that we count. Its report says: Elemental Fe couldn't be calculated in optB86b-vdW, so there is no formation energy."}, {"methods": ["SCAN in VASP"], "why": "Our set-up doesn't run it."}, {"methods": ["revTPSS in VASP"], "why": "It gave no result. It was stopped before it finished."}, {"methods": ["r²SCAN-L in VASP"], "why": "Our set-up doesn't run it."}, {"methods": ["OFR2 in VASP"], "why": "Our set-up doesn't run it."}], "notes_on_the_results": {"notes_on_several_methods": [{"methods": ["PBE+D3", "revPBE+D3", "r²SCAN+D3", "HSE06+D3"], "note": "D3's coefficients change steeply with this crystal's size, which may have given it a false cell, energy, modulus or magnetic order."}]}}